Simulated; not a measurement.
{"title": "the dangling bond of (*Si)₃Si• taking F from PF₅, on Si(111), with one H on each top Si atom", "sort": "a dangling bond's halogenation", "process": "chemical etching, by neutral molecules or atoms in a vacuum, with no ions, light or solvent", "equation": "(*Si)₃Si• + PF₅(g) → (*Si)₃SiF + PF₄(g)", "notation": "A star marks an atom that is bound to the rest of the solid, a dot a dangling bond, and (g) one molecule or atom in the gas.", "surface": "Si(111), with one H on each top Si atom. On the reacting Si atom, H was taken off, which leaves a dangling bond.", "molecules": ["PF₅, phosphorus pentafluoride"], "series": [{"series": "A dangling bond takes a halogen from a molecule (the surface: Si(111), with one H on each top Si atom; the site: 1; the atom's end groups: none; the atom's bonds to the solid: 3)", "what_changes": "the etchant", "here": "PF₅"}, {"series": "A dangling bond takes a halogen from a molecule (the etchant: PF₅; the atom's end groups: none; the atom's bonds to the solid: 3)", "what_changes": "the surface and its site", "here": "Si(111), with one H on each top Si atom; site 1; (*Si)₃Si"}], "method": {"slab": "The slab was cut from the bulk crystal, with 3 bilayers and an H-capped back. The lowest bilayer and its H are held. For this record DFT relaxed all but the 27 held atoms of the slab's 71 (Si₅₄H₁₇), in a periodic cell of 11.53 by 11.53 Å at 120° (1.15 nm²) that is 27.5 Å high. The cell's sides and the held atoms' places were set beforehand, with our DFT code, another plane-wave PAW code.", "dft": "Plane-wave PAW DFT in VASP 6.6.1, with a cutoff of 500 eV, a 2×2 mesh of k-points shifted from Γ by 0.5 and 0.5 of a step, Gaussian smearing of 0.01 eV and a dipole correction. Each gas is one molecule in a box, at the same cutoff. The PAW datasets are VASP's F_GW_new, H_GW, P_h and Si, whose projectors are applied in real space on slabs. Structures were converged on r²SCAN+rVV10's own forces, to 0.03 eV/Å unless a doubt says otherwise, by our optimiser, in which a learned potential only chooses the next point. Each energy is then a single point from a fresh start, with its total moment held at a whole number. Where a closed shell on a slab had orbitals that polarise easily, or a narrow gap, a start with opposed moments was tried too, and a triplet if that won, if the gap was narrow or, in r²SCAN+rVV10, if one atom had filled and empty levels close together. A molecule with a small gap was tried at other total moments. Other methods began from r²SCAN+rVV10's moments, and on a slab kept an open shell's total. The lowest state is given, and that search can miss a lower one. The values in HSE06-D3(BJ), rev-vdW-DF2 and RPBE are such single points on r²SCAN+rVV10's structures, and not those methods' own minima or saddles. RPBE has no dispersion term, so can put a state that dispersion binds, as it does a large adsorbed molecule, far too high. Short launches in RPBE start each run, seed its spins, and print the charges of r²SCAN+rVV10's orbitals, which they then hold still. Their energies and forces, of which VASP can warn, aren't used. HSE06's exact exchange is on VASP's coarser grid (PRECFOCK = Fast), which by an estimate puts about 1% of such cases off by 0.02 to 0.05 eV, or over 10% of a small value.", "search": "Paths were searched with the potential PET-MAD (PET-MAD-S 1.6, learned from r²SCAN without spin), with D3(BJ) added. From 1 choice of reacting atoms it relaxed 112 poses with the bonds half made, tried to climb from 16 of them to saddles, and drove the bonds from 10 other starts, and found 10 paths, repeats included. 3 of the lowest paths were then tried in DFT. The record gives one that runs downhill from the gas if there is one, and otherwise the lowest, preferring those without side reactions. Each saddle has a negative curvature in DFT, and was followed down on both sides. A lower path, or another reaction altogether, may exist. Any barrier between the gas and the path's start wasn't searched for in DFT. Beside those counts, a second search from 40 new starts, with another learned potential, offered DFT one further path. The path that is given came from it. The lowest product was also sought by a second search, from new starts.", "clusters": "A value “on a cluster” is the slab's in HSE06-D3(BJ), plus the named method's less HSE06-D3(BJ)'s on H9F5PSi4, which is cut from each structure around the reacting atoms, with H on its 9 cut bonds. A gas is its own cluster. Those runs are PySCF's, all-electron and scalar-relativistic (X2C), with density fitting and no counterpoise correction. The functionals are in x2c-TZVPPall with added diffuse functions, and the VV10 and rVV10 terms are evaluated on densities that were converged without them. Whatever the cluster leaves out, such as most of a molecule's binding by dispersion, stays the hybrid's. As a test of the cut, the change from r²SCAN+rVV10 to HSE06-D3(BJ) in the barrier differs by 0.05 eV between cluster and slab, or 6% of that value. In six steps of deposition, ωB97M-V's values on a cluster lay a mean 0.07 eV (6%) from its values on the whole slab in our DFT code, mostly binding more, and 0.19 eV (25%) for one adsorption.", "zero_point_terms": "They are harmonic, from the vibrations of 10 atoms at and around the reacting bonds, with all the others held. DFT's are from central differences of 0.03 Å, which soften the turning of an X–H, so that a free H₂'s or HF's reads up to about 200i cm⁻¹. "}, "known_errors": ["For five abstractions of H from silanes and germane by H or Br atoms in the gas, whose measured activation energies are 0.03 to 0.22 eV, r²SCAN+rVV10 and HSE06-D3(BJ) gave no barrier, and CCSD(T) on r²SCAN+rVV10's paths was 67% too low, so all missed our mark. These checks, and any counts of repeated searches, are from calculations in our DFT code, another code. The quickest 26 of 28 steps that were searched afresh in both codes had the same sort of outcome, though in one a search found only a part of the path. Their r²SCAN+rVV10 barriers and other energies differed by a mean 0.018 eV (under 2%), and by at most 0.05 eV but for two reaction energies (0.13 and 0.28 eV), whose searches probably found different products. The other 2 weren't compared.", "In a random 44 steps with a whole barrier, a harder search from another seed moved that by a mean 0.04 eV (3%), and lowered no highest saddle by over 0.05 eV, but in two it found only a barrier 0.3 or 0.5 eV (5 or 48%) higher. Of eight with a partial or stray path, it lowered one by 1.05 eV (75% of those barriers' mean). Of 11 with no barrier, it gave a saddle in one. ", "Energies are electronic ones, extrapolated to no smearing, with no zero-point, thermal or entropy terms and no spin–orbit coupling. They hold for this slab and coverage, and the slab's size wasn't varied for this case."], "doubts": ["Semilocal DFT spreads an unpaired electron too widely, which usually lowers a radical's barriers, and can remove them."], "reacting_bonds": {"mechanism_searched": "The reacting Si atom takes F from the molecule, whose rest leaves as a radical.", "site_and_mechanism": "directly", "bonds_to_form": ["Si46–F73"], "bonds_to_break": ["F73–P72"]}, "outcome": "One saddle was found on the path.", "values": [{"quantity": "barrier", "definition": "The energy of the saddle less that of the path's start.", "eV": {"r²SCAN+rVV10": 0.81, "HSE06-D3(BJ)": 1.03, "rev-vdW-DF2": 0.55, "RPBE": 0.71, "ωB97M-V on a cluster": 1.18}, "agreement": "The slab's 3 methods with dispersion span 0.48 eV, or 59% of r²SCAN+rVV10's value.", "zero_point_term_to_add_eV": {"r²SCAN+rVV10": -0.06}}, {"quantity": "saddle's energy from the gas", "definition": "The energy of the saddle less that of the reactants apart. It's negative where the saddle lies below the gas's level.", "eV": {"r²SCAN+rVV10": 0.6, "HSE06-D3(BJ)": 0.78, "rev-vdW-DF2": 0.34, "RPBE": 0.81, "ωB97M-V on a cluster": 0.97}, "agreement": "The slab's 3 methods with dispersion agree on the sign, and span 0.44 eV, or 73% of r²SCAN+rVV10's value. RPBE, without dispersion, has the same sign as r²SCAN+rVV10.", "zero_point_term_to_add_eV": {"r²SCAN+rVV10": -0.06}}, {"quantity": "reverse barrier", "definition": "The energy of the saddle less that of the path's end.", "eV": {"r²SCAN+rVV10": 1.09, "HSE06-D3(BJ)": 1.2, "rev-vdW-DF2": 0.97, "RPBE": 1.21, "ωB97M-V on a cluster": 1.44}, "agreement": "The slab's 3 methods with dispersion span 0.23 eV, or 21% of r²SCAN+rVV10's value.", "zero_point_term_to_add_eV": {"r²SCAN+rVV10": -0.01}}, {"quantity": "largest rise", "definition": "Each method's own largest rise from one state to a later one, between the reactants and the products, among the states that it calculated. In r²SCAN+rVV10 it's from the path's start to the saddle.", "eV": {"r²SCAN+rVV10": 0.81, "HSE06-D3(BJ)": 1.03, "rev-vdW-DF2": 0.55, "RPBE": 0.81, "ωB97M-V on a cluster": 1.18}, "agreement": "The slab's 3 methods with dispersion span 0.48 eV, or 59% of r²SCAN+rVV10's value.", "zero_point_term_to_add_eV": {"r²SCAN+rVV10": -0.06}}, {"quantity": "adsorption energy", "definition": "The energy of the path's start less that of the reactants apart. It's negative where the gas binds, before it reacts. Only places near the reacting sites were searched.", "eV": {"r²SCAN+rVV10": -0.21, "HSE06-D3(BJ)": -0.25, "rev-vdW-DF2": -0.21, "RPBE": 0.1, "ωB97M-V on a cluster": -0.22}, "agreement": "The slab's 3 methods with dispersion agree on the sign, and span 0.04 eV, or 19% of r²SCAN+rVV10's value. RPBE, without dispersion, has the opposite sign to r²SCAN+rVV10.", "zero_point_term_to_add_eV": {"r²SCAN+rVV10": 0.0}}, {"quantity": "reaction energy", "definition": "The energy of the products apart less that of the reactants apart. It's negative where the step releases energy. The surface after was relaxed from this path's end, and may not be in its lowest form.", "eV": {"r²SCAN+rVV10": -0.23, "HSE06-D3(BJ)": -0.16, "rev-vdW-DF2": -0.39, "RPBE": -0.46, "ωB97M-V on a cluster": -0.21}, "agreement": "The slab's 3 methods with dispersion agree on the sign, and span 0.23 eV, or 100% of r²SCAN+rVV10's value. RPBE, without dispersion, has the same sign as r²SCAN+rVV10.", "zero_point_term_to_add_eV": {"r²SCAN+rVV10": -0.06}}, {"quantity": "reaction energy before anything leaves", "definition": "The energy of the path's end less that of the reactants apart.", "eV": {"r²SCAN+rVV10": -0.48, "HSE06-D3(BJ)": -0.42, "rev-vdW-DF2": -0.62, "RPBE": -0.4, "ωB97M-V on a cluster": -0.47}, "agreement": "The slab's 3 methods with dispersion agree on the sign, and span 0.20 eV, or 42% of r²SCAN+rVV10's value. RPBE, without dispersion, has the same sign as r²SCAN+rVV10.", "zero_point_term_to_add_eV": {"r²SCAN+rVV10": -0.05}}, {"quantity": "desorption energy of what leaves", "definition": "The energy of the products apart less that of the path's end. It includes the surface's relaxation afterwards, and no barrier to it was searched for.", "eV": {"r²SCAN+rVV10": 0.25, "HSE06-D3(BJ)": 0.26, "rev-vdW-DF2": 0.23, "RPBE": -0.06, "ωB97M-V on a cluster": 0.26}, "agreement": "The slab's 3 methods with dispersion agree on the sign, and span 0.03 eV, or 12% of r²SCAN+rVV10's value. RPBE, without dispersion, has the opposite sign to r²SCAN+rVV10.", "zero_point_term_to_add_eV": {"r²SCAN+rVV10": -0.01}}], "rate_constants": {"about": "log₁₀ of rates in s⁻¹ over one saddle at one site, by harmonic transition-state theory. Each takes its method's energies, and r²SCAN+rVV10's quantum vibrations of the atoms that the zero-point terms cover, with those under 50 cm⁻¹ raised to that. The spread is that of the methods with dispersion. It isn't the whole error, since tunnelling, other paths, anharmonic motion and the other atoms' entropy are left out. None is given where a barrier is too low for the theory, or from a molecule that the method binds by under 3kT. They haven't been checked against measurements, and aren't rates of growth or etching.", "tables": [{"of": "From the gas over the saddle. It's for a free site and an ideal gas at 1 Torr, and holds while adsorbed molecules mostly desorb again. None is given where they would mostly fill the site.", "rates": [{"celsius": 25, "log10_per_second": {"r²SCAN+rVV10": -7.9, "HSE06-D3(BJ)": -10.8, "rev-vdW-DF2": -3.5, "RPBE": -11.4, "ωB97M-V on a cluster": -14.1}, "spread_in_decades": 10.6}, {"celsius": 250, "log10_per_second": {"r²SCAN+rVV10": -3.4, "HSE06-D3(BJ)": -5.0, "rev-vdW-DF2": -0.8, "RPBE": -5.4, "ωB97M-V on a cluster": -6.9}, "spread_in_decades": 6.1}, {"celsius": 600, "log10_per_second": {"r²SCAN+rVV10": -0.7, "HSE06-D3(BJ)": -1.7, "rev-vdW-DF2": 0.8, "RPBE": -1.9, "ωB97M-V on a cluster": -2.8}, "spread_in_decades": 3.6}]}, {"of": "From the path's start over the saddle. The molecule can desorb instead, so this doesn't rank gases by how readily they react.", "rates": [{"celsius": 25, "log10_per_second": {"r²SCAN+rVV10": -0.2, "HSE06-D3(BJ)": -3.9, "rev-vdW-DF2": 4.2, "RPBE": null, "ωB97M-V on a cluster": -6.5}, "spread_in_decades": 10.7}, {"celsius": 250, "log10_per_second": {"r²SCAN+rVV10": 5.4, "HSE06-D3(BJ)": 3.3, "rev-vdW-DF2": 7.9, "RPBE": null, "ωB97M-V on a cluster": 1.8}, "spread_in_decades": 6.1}, {"celsius": 600, "log10_per_second": {"r²SCAN+rVV10": null, "HSE06-D3(BJ)": 7.2, "rev-vdW-DF2": null, "RPBE": null, "ωB97M-V on a cluster": null}}]}, {"of": "Backwards from the path's end over the saddle. The molecule can desorb instead, so this doesn't rank gases by how readily they react.", "rates": [{"celsius": 25, "log10_per_second": {"r²SCAN+rVV10": -6.1, "HSE06-D3(BJ)": -8.0, "rev-vdW-DF2": -4.1, "RPBE": null, "ωB97M-V on a cluster": -12.1}, "spread_in_decades": 8.0}, {"celsius": 250, "log10_per_second": {"r²SCAN+rVV10": 1.8, "HSE06-D3(BJ)": 0.7, "rev-vdW-DF2": 2.9, "RPBE": null, "ωB97M-V on a cluster": -1.7}, "spread_in_decades": 4.6}, {"celsius": 600, "log10_per_second": {"r²SCAN+rVV10": 5.9, "HSE06-D3(BJ)": 5.3, "rev-vdW-DF2": 6.6, "RPBE": null, "ωB97M-V on a cluster": 3.9}, "spread_in_decades": 2.7}]}]}, "notes": ["A separate search over sites and conformers found no product of this equation alone that lies more than 0.05 eV below this path's."], "states": {"about": "All of these are r²SCAN+rVV10's, unless a key names another method. An atom's number is its place in the cell, and a bonded neighbour is any atom within about 1.3 times the sum of the covalent radii, which at a saddle can be a mere contact. Energies count from the surface before the step, with any arriving gas far away. An imaginary wavenumber is from DFT's curvature along a direction that the optimiser's model gave, so its size is roughly a lower limit. An atom's moment is that within its Voronoi cell. A slab's gap and edges are those of the whole thin slab at its k-points, surface states and underside included, so they aren't the material's own. Those points omit Γ, so they can overstate even the slab's gap, and serve only to compare states. Where a molecule has no bound empty level, its LUMO is a state of its box. The dipole is the whole cell's, and is positive where its positive end is on top. Bader's charges are left out where their basins were doubtful, and on a slab with covalent bonds between like atoms, where their signs can mislead. Hirshfeld's are on another scale, and are usually several times smaller. ", "in_order": [{"state": "the surface before the step", "is": "a minimum", "bonded_neighbours_Å": {"Si46": "Si45 2.33, Si37 2.33, Si43 2.33"}, "hirshfeld_charges_e": {"Si46": 0.02}, "moments_muB": {"cell": 1.0, "Si46": 0.67}, "gap_eV": {"r²SCAN+rVV10": 1.1, "HSE06-D3(BJ)": 1.49}, "band_edges_from_the_vacuum_eV": {"r²SCAN+rVV10": {"highest_filled": -5.06, "lowest_empty": -3.96}, "HSE06-D3(BJ)": {"highest_filled": -5.3, "lowest_empty": -3.8}}, "dipole_e_Å": -0.01}, {"state": "the arriving gas", "is": "a molecule of PF₅", "lengths_Å": {"F73–P72": 1.54}, "bonded_neighbours_Å": {"P72": "F73 1.54, F76 1.54, F75 1.54, F77 1.58, F74 1.58", "F73": "P72 1.54"}, "hirshfeld_charges_e": {"P72": 0.65, "F73": -0.1}, "homo_lumo_gap_eV": {"r²SCAN+rVV10": 9.72, "HSE06-D3(BJ)": 10.9}}, {"state": "the path's start", "is": "a minimum", "energy_eV": -0.21, "lengths_Å": {"Si46–F73": 3.42, "F73–P72": 1.55}, "bonded_neighbours_Å": {"Si46": "Si45 2.32, Si37 2.32, Si43 2.32", "P72": "F76 1.54, F73 1.55, F75 1.55, F74 1.58, F77 1.58", "F73": "P72 1.55"}, "hirshfeld_charges_e": {"Si46": 0.01, "P72": 0.64, "F73": -0.1}, "moments_muB": {"cell": 1.0, "Si46": 0.62}, "gap_eV": {"r²SCAN+rVV10": 1.08, "HSE06-D3(BJ)": 1.49}, "dipole_e_Å": 0.0}, {"state": "the saddle", "is": "a saddle", "energy_eV": 0.6, "lengths_Å": {"Si46–F73": 2.16, "F73–P72": 1.73}, "angles_deg": {"P72–F73–Si46": 142}, "imaginary_wavenumber_per_cm": 414, "bonded_neighbours_Å": {"Si46": "F73 2.16, Si45 2.32, Si37 2.32, Si43 2.32", "P72": "F75 1.55, F76 1.57, F74 1.59, F77 1.59, F73 1.73", "F73": "P72 1.73, Si46 2.16"}, "hirshfeld_charges_e": {"Si46": 0.09, "P72": 0.55, "F73": -0.12}, "moments_muB": {"cell": 1.0, "Si46": 0.3, "P72": 0.28}, "gap_eV": {"r²SCAN+rVV10": 0.76, "HSE06-D3(BJ)": 0.99}, "dipole_e_Å": -0.33}, {"state": "the path's end", "is": "a minimum", "energy_eV": -0.48, "lengths_Å": {"Si46–F73": 1.63, "F73–P72": 2.77}, "bonded_neighbours_Å": {"Si46": "F73 1.63, Si45 2.34, Si37 2.35, Si43 2.35", "P72": "F76 1.55, F75 1.55, F77 1.61, F74 1.61", "F73": "Si46 1.63"}, "hirshfeld_charges_e": {"Si46": 0.17, "P72": 0.53, "F73": -0.19}, "moments_muB": {"cell": 1.0, "P72": 0.59, "F74": 0.16, "F77": 0.16}, "gap_eV": {"r²SCAN+rVV10": 1.41, "HSE06-D3(BJ)": 1.84}, "dipole_e_Å": -0.21}, {"state": "the surface after the step", "is": "a minimum", "lengths_Å": {"Si46–F73": 1.62}, "bonded_neighbours_Å": {"Si46": "F73 1.62, Si37 2.35, Si45 2.35, Si43 2.35", "F73": "Si46 1.62"}, "hirshfeld_charges_e": {"Si46": 0.17, "F73": -0.2}, "gap_eV": {"r²SCAN+rVV10": 1.42, "HSE06-D3(BJ)": 1.84}, "band_edges_from_the_vacuum_eV": {"r²SCAN+rVV10": {"highest_filled": -5.25, "lowest_empty": -3.83}, "HSE06-D3(BJ)": {"highest_filled": -5.5, "lowest_empty": -3.66}}, "dipole_e_Å": -0.13}, {"state": "the leaving gas", "is": "a molecule of PF₄", "bonded_neighbours_Å": {"P72": "F75 1.55, F76 1.55, F74 1.61, F77 1.61"}, "hirshfeld_charges_e": {"P72": 0.54}, "moments_muB": {"molecule": 1.0, "P72": 0.6, "F74": 0.17, "F77": 0.17}, "homo_lumo_gap_eV": {"r²SCAN+rVV10": 2.86, "HSE06-D3(BJ)": 3.7}}]}, "structures": {"about": "Positions in Å of the reacting groups and the atoms that hold them, with the vacuum along +z. The minima and saddles are r²SCAN+rVV10's. The slab is periodic in its plane, so two bonded atoms may be printed a cell apart.", "the path's start": "Si37 5.78 5.55 13.77; Si43 1.91 5.55 13.77; Si45 3.84 2.20 13.76; Si46 3.84 4.44 14.41; P72 3.71 4.55 18.24; F73 3.63 3.15 17.57; F74 2.13 4.59 18.29; F75 3.71 5.90 17.50; F76 3.80 4.58 19.77; F77 5.29 4.50 18.11", "the saddle": "Si37 5.79 5.56 13.78; Si43 1.90 5.56 13.78; Si45 3.85 2.19 13.74; Si46 3.85 4.43 14.33; P72 3.85 4.98 17.97; F73 3.85 4.13 16.47; F74 2.26 4.80 17.97; F75 3.85 6.38 17.31; F76 3.84 5.39 19.48; F77 5.43 4.79 17.98", "the path's end": "Si37 5.78 5.55 13.77; Si43 1.92 5.55 13.77; Si45 3.85 2.20 13.75; Si46 3.85 4.43 14.49; P72 3.82 5.67 18.58; F73 3.85 4.39 16.12; F74 2.23 5.49 18.49; F75 3.84 6.85 17.57; F76 3.81 6.38 19.95; F77 5.42 5.46 18.52"}, "run_times": ["search for the step's paths with the learned potential PET-MAD and D3(BJ) (77 atoms): 1,032 s on 16 vCPUs (AMD EPYC).", "starts for a second search with the learned potential PET-MAD and D3(BJ) (77 atoms): 288 s on 8 vCPUs (AMD EPYC).", "searches for saddles and their ends with a learned potential, and not DFT (77 atoms): 39 s on one shared H100.", "single points on a second search's paths with the learned potential PET-MAD and D3(BJ) (77 atoms): 53 s on 4 vCPUs (AMD EPYC).", "search for the lowest product with the learned potential PET-MAD and D3(BJ) (77 atoms): 122 s on 16 vCPUs (AMD EPYC).", "first guesses at the step's saddles with the learned potential PET-MAD and D3(BJ) (77 atoms): 250 s on 16 vCPUs (AMD EPYC).", "relaxations with a learned potential, and not DFT (72 atoms): 9 s on one shared H100.", "checks of the proposed structures with the learned potential PET-MAD and D3(BJ) (77 atoms): 34 s on 8 vCPUs (AMD EPYC).", "single points of a molecule or a capped cluster in HSE06-D3(BJ), ωB97M-V, r²SCAN+rVV10, in a triple-zeta basis, in PySCF, 7 runs (5 to 19 atoms): 47 to 565 s each on 8 vCPUs (AMD EPYC, Intel Xeon)."]}